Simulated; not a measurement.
{"formula": "Cu2CdGeTe3S", "space_group": "Cm", "property": "point defect", "of": {"defect": "In on Cd's site"}, "method": {"name": "HSE06 supercell at one k-point, with the atoms held where r²SCAN+rVV10 left them after a search in PBEsol, and corrected for its size", "program": "VASP 6.6.1, with our DFT code for the band gap and the permittivities, and pydefect 0.10.1 for the correction", "known_error": "Twenty donors' levels were 0.13 eV from measured ones on average, but the eight deeper than 0.1 eV were 0.3 off and the worst 1.2."}, "notes": ["Charges from +1 to −1 were calculated, in a supercell of 48 atoms whose images lie 11.0 Å apart. There, at one mean-value k-point, away from Γ, VASP relaxed eleven defect structures with PBEsol, and then, with r²SCAN+rVV10, the best at each charge that the defect held. A relaxation stops, often at its first step in the second functional, once it is predicted to gain under 4 meV more in the first or 8 meV in the second, and that gain is counted. One that runs out of steps may have up to 50 meV left. The size correction (after Kumagai and Oba) uses a static permittivity of 12.4 to 13.9 by axis, from our DFT code's perturbation theory with r²SCAN. That functional gives this crystal a direct gap of only 0.28 eV, so the permittivity is a rough one, from a coarse k-mesh that avoids the points of high symmetry.", "Only the nearest neighbours are listed, so longer bonds may be left out.", "A shallow level's depth isn't the hybrid's own, since the model takes its mass and permittivity from the study in r²SCAN.", "The remaining notes are on the crystal's structure and ground state.", "The ground state's two gaps alone don't show whether spin–orbit coupling has inverted the bands.", "r²SCAN+rVV10 puts Cu's and Ag's filled d levels too high, so such a compound's gap is typically 0.6 to 1.1 eV too narrow, and can close."], "caution": "Some of these results are doubtful; see the notes after them.", "structure": {"cell": {"a": 8.445, "b": 8.477, "c": 7.086, "beta": 125.56}, "sites": [["Cu", "4b", 0, 0.2242, 0], ["Cd", "2a", 0.4713, 0, 0.4572], ["Ge", "2a", 0.0076, 0, 0.4664], ["Te", "2a", 0.6253, 0, 0.1921], ["Te", "4b", 0.1309, 0.2377, 0.7524], ["S", "2a", 0.0962, 0, 0.2144]], "relaxed_in": "r²SCAN+rVV10", "starting_structure": "a calculated one from the Open Quantum Materials Database"}, "values": {"host_band_gap_eV": 0.76, "stable_charges": [1, 0], "transition_levels": [{"charges": "+1/0", "above_valence_band_eV": 0.74, "below_conduction_band_eV": 0.02, "kind": "shallow donor"}]}, "ground_state": {"method": "r²SCAN+rVV10", "program": "our DFT code", "energy_above_hull_meV_per_atom": 34, "magnetic_order": "none"}, "notes_on_the_results": {"notes": ["VASP then ran HSE06 on two of the defect's structures and on the perfect cell, with the atoms held. Those are the states that were stable in r²SCAN or might become so, and the hybrid hasn't tested any other charge. The valence-band top is the perfect cell's highest level, moved by r²SCAN's step from its k-point to the true top, and the gap of 0.8 eV is HSE06's by our DFT code. These values leave out spin–orbit coupling, which narrows the ground state's gap by 0.08 eV.", "As the Fermi level rises through the gap, the defect's charge goes from +1 to 0. (+1/0) is shallow: no deeper state of its electron was found, and a hydrogen-like model with a calculated band mass of 0.23 free-electron masses binds it by roughly 0.018 eV. No negative state was found to be stable in the gap.", "Counting from the valence-band top, the study from r²SCAN+rVV10's energies, in the same gap, has (+1/0) shallow, about 0.018 eV from the conduction-band bottom by a hydrogen-like model.", "At a charge of +1, it has 1 S at 2.56 Å and 3 Te at 2.78 to 2.82 Å, where Cd had 1 S at 2.58 Å and 3 Te at 2.80 to 2.84 Å.", "In HSE06 some of the charge is in a band at a charge of 0, so that state is left out.", "These further numbers aren't settled. A state at a charge of 0 isn't counted, since some of the charge is in a band. If it is counted, then by HSE06's own states, at +1 and 0, (+1/0) lies 0.42 eV inside the conduction band. The energy of so spread an electron depends on the cell. At its one k-point, the perfect crystal's lowest empty level lies 0.66 eV above the conduction-band bottom, and the electron gains up to 0.11 eV by exchange with itself."]}, "run_times": {"this_property": ["Our DFT code, r²SCAN single point, 2 runs (8 atoms): 8 s (48 k-points) and 20 s (200 k-points) on 4 vCPUs (AMD EPYC).", "Our DFT code, r²SCAN single point with band energies (8 atoms, 120 k-points, bands at 172 k-points): 15 s on 16 vCPUs (AMD EPYC).", "Our DFT code, r²SCAN single point with band energies, 2 runs (8 atoms): 13 s (120 k-points, bands at 10 k-points) and 16 s (100 k-points, bands at 4 k-points) on 4 vCPUs.", "Our DFT code, HSE06 single point with band energies, 2 runs (8 atoms, 75 k-points): 62 s (bands at 3 k-points) and 2.4 min (bands at 5 k-points) on 16 vCPUs.", "Our DFT code, HSE06 single point (8 atoms, 75 k-points): 70 s on 16 vCPUs (AMD EPYC).", "Our DFT code, r²SCAN DFPT permittivity and Born charges with their ground state (8 atoms, 45 k-points): 10 min on 4 vCPUs (Intel Xeon 6975P-C).", "Our DFT code, r²SCAN DFPT Γ-point phonons with their ground state (8 atoms, 45 k-points): 47 min on 4 vCPUs (Intel Xeon 6975P-C).", "pydefect, finite-size charge corrections, 11 runs: 2 to 3 s each on 4 vCPUs, summing to 29 s.", "Its runs, timed or not, include those on the perfect crystal, and the semilocal search for the defect's structures."]}}